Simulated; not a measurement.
{"formula": "RbTiO(PO4)", "space_group": "Pna2_1", "property": "point defect", "of": {"defect": "interstitial O"}, "method": {"name": "r²SCAN supercell at one k-point, searched from several starting structures in PBEsol, relaxed in VASP, given its energies by single points in our DFT code, corrected for its size, and set against HSE06's band edges", "program": "VASP 6.6.1 for the supercells' structures, with our DFT code for their energies, our DFT code for the band edges and the permittivity, and pydefect 0.10.1 for the correction", "known_error": "This sort of defect wasn't checked systematically, but donors' levels deeper than 0.1 eV were 0.4 eV from measured ones on average, and anion vacancies' 0.6 eV; formation energies were 0.5 eV off for Schottky and Frenkel pairs, nearly all in halides, and a like calculation of neutral oxygen vacancies was 0.8 eV off. All those tests but the oxygen vacancies' had VASP's energies for the supercells, and not our DFT code's. The cells weren't relaxed again in our DFT code, which would usually change the energies only slightly. A capture's relaxation and emission peak are more sensitive to that."}, "notes": ["Charges from +4 to −2 were calculated, in a supercell of 128 atoms whose images lie 12.4 Å apart. There, at one mean-value k-point, away from Γ, VASP relaxed 24 defect structures with PBEsol, and then, with r²SCAN, the best at each charge that the defect held. A relaxation stops, often at its first step in the second functional, once it is predicted to gain under 4 meV more in the first or 8 meV in the second, and that gain is counted. One that runs out of steps may have up to 50 meV left. The size correction (after Kumagai and Oba) uses a static permittivity of 13 to 28 by axis.", "The remaining notes are on the crystal's structure and ground state.", "In a wide-gap oxide of Ti, V, Nb, Ta, Mo or W, the gap in r²SCAN is typically 0 to 15% below the measured edge of absorption, by our tests."], "caution": "Some of these results are doubtful; see the notes after them.", "structure": {"cell": {"a": 12.981, "b": 6.525, "c": 10.551}, "sites": [["Rb", "4a", 0.1064, 0.1912, 0], ["Rb", "4a", 0.1165, 0.7828, 0.2487], ["Ti", "4a", 0.1287, 0.4986, 0.5675], ["Ti", "4a", 0.2466, 0.7622, 0.817], ["P", "4a", 0.0004, 0.3351, 0.3123], ["P", "4a", 0.1799, 0.0029, 0.5602], ["O", "4a", 0.0138, 0.4804, 0.4244], ["O", "4a", 0.0139, 0.5388, 0.6894], ["O", "4a", 0.095, 0.8035, 0.8337], ["O", "4a", 0.0978, 0.203, 0.292], ["O", "4a", 0.1133, 0.1922, 0.5887], ["O", "4a", 0.1141, 0.8136, 0.5301], ["O", "4a", 0.2208, 0.4589, 0.4306], ["O", "4a", 0.2227, 0.5511, 0.6837], ["O", "4a", 0.249, 0.4596, 0.1742], ["O", "4a", 0.2488, 0.5438, 0.9449]], "relaxed_in": "r²SCAN", "starting_structure": "a measured one from the Crystallography Open Database"}, "values": {"host_band_gap_eV": 4.79, "stable_charges": [3, 2, 1, 0, -2], "transition_levels": [{"charges": "+3/+2", "above_valence_band_eV": 0.33, "below_conduction_band_eV": 4.46}, {"charges": "+2/+1", "above_valence_band_eV": 1.22, "below_conduction_band_eV": 3.57}, {"charges": "+1/0", "above_valence_band_eV": 1.69, "below_conduction_band_eV": 3.1}, {"charges": "0/-2", "above_valence_band_eV": 3.5, "below_conduction_band_eV": 1.29}], "formation_energy_with_fermi_level_at_valence_band_top_eV": {"+3": -1.09, "+2": -0.76, "+1": 0.46, "0": 2.14, "-1": 6.31, "-2": 9.15}, "formation_energy_with_fermi_level_in_mid_gap_eV": 2.14, "growth_for_these_energies": {"favours_the_defect": "most", "chemical_potentials_from_elements_at_0_K_eV": {"O": -1.1}, "in_equilibrium_with": ["O₂ gas at 1000 K and 1 bar"]}, "opposite_growth": {"chemical_potentials_from_elements_at_0_K_eV": {"O": -3.73}, "in_equilibrium_with": ["solid Rb₂Ti₆O₁₃ from the Materials Project", "solid Rb₃PO₄ from the Materials Project", "solid Rb₃P₇ (structure by analogy)"], "adds_to_formation_energy_eV": 2.63}, "unpaired_electrons": {"+3": 1, "+2": 2, "+1": 1, "0": 0, "-2": 0}, "capture_of_a_carrier": {"charge_before": 1, "captures": "electron", "zero_phonon_line_eV": 3.1, "relaxation_energy_eV": 1.44, "mean_phonon_energy_meV": 84, "huang_rhys_factor": 17.2, "classical_barrier_to_nonradiative_capture_eV": 0.48, "emission_peak_if_radiative_eV": 1.66, "emission_width_at_300_K_eV": 0.85}}, "ground_state": {"method": "r²SCAN", "program": "our DFT code", "energy_above_hull_meV_per_atom": 0, "magnetic_order": "none"}, "notes_on_the_results": {"notes": ["Aligned by the mean electrostatic potential, HSE06's valence-band top lies 0.77 eV below r²SCAN's, and its conduction-band bottom 0.50 eV above r²SCAN's, whose gap is 3.52 eV with the supercell's settings. Unless it is said below, a deep level stays put while those edges move, so its depth changes by that edge's shift.", "The formation energies and levels are from single points in our DFT code with r²SCAN, at the same k-point, on the structures that VASP relaxed: the perfect cell's and the defect's at charges of +3, +2, +1, 0, −1 and −2. The elements' energies are our DFT code's too, as the chemical potentials are. The structures, the spins, the orbitals that decide which states count and the relaxation that follows a capture are VASP's. So are r²SCAN's own gap and band edges above, and the energy by which the perfect crystal traps a carrier, which therefore compares only roughly with the energies here.", "The level (0/−2) takes more than one electron at once (negative U), and there the charge −1 lies 0.66 eV higher.", "At a charge of −2, it has 1 P at 1.52 Å, and 2 O atoms have moved 0.7 to 0.8 Å away from it. At a charge of 0, it has 1 O at 1.45 Å. At a charge of +1, with one unpaired electron and 88% of the atoms' spin on two O, it has 1 O at 1.33 Å. At a charge of +2, with two unpaired electrons and 90% of the atoms' spin on two O, it has 1 O at 1.23 Å. At a charge of +3, with one unpaired electron and 70% of the atoms' spin on three O, it has 2 O at 1.38 Å, and one Rb atom has moved 1.3 Å away from it.", "From its element at 0 K, whatever else that would form, it costs 1.10 eV less.", "At a charge of +1 the defect can capture an electron from the conduction-band bottom, which frees 3.10 eV. The atoms then move, by 2.6 amu^½ Å in mass-weighted distance, and give 1.44 eV to phonons, so the emission peaks at 1.66 eV. Of that relaxation, 0.38 eV is the correction for the cell's size, mostly for the ions' polarisation beyond it. The motion and its forces are only those within the cell. By the forces that set off that motion, the phonons' mean energy is 84 meV, and so the Huang–Rhys factor is 17. That makes the band 0.82 eV wide at half its height in the cold, and 0.85 eV at 300 K. The two states' parabolas cross 0.48 eV up, which is the classical barrier to capture without light. Any error in HSE06's gap passes into these energies. Stiff modes rule the phonons' mean energy, so the Huang–Rhys factor is a lower bound. The electron is taken from its band's edge, though by this method it first traps itself in this crystal, by 0.80 eV, which would lower the zero-phonon line by as much. In our tests in GaN, this method's emission peaks were 0.15 to 0.9 eV too low.", "O₂ is taken as no richer than at 1000 K and 1 bar, and all else is at 0 K. With the Fermi level less than 0.38 eV above the valence-band top, or less than 0.22 eV below the conduction-band bottom, its energy is below zero, so it would form until it had pushed the Fermi level back.", "The level (+3/+2) lies inside r²SCAN's own valence band, and would leave the gap if it moved with that edge to HSE06's. By this method, the last hole at a charge of +3 is bound hardly more deeply, if at all, than one that traps itself in the perfect crystal, which gains 0.91 eV with its self-interaction avoided. So it may belong or pass to the host, and that charge may not be stable. Each charge's spin was chosen at a k-point that splits degenerate levels, and in PBEsol unless another came close there, so a higher one may be the true one. Only its likeliest places were calculated, so a lower one may have been missed. Only the nearest neighbours are listed, so longer bonds may be left out. In such a compound of Ti, HSE06's gap may be too wide as well as too narrow, and the levels' depths err with it. The edges' error also passes into the formation energies of charged states, and of those with a shallow or localised carrier."]}, "run_times": {"this_property": ["Our DFT code, r²SCAN single point (64 atoms, 12 k-points): 22 s on 4 vCPUs (AMD EPYC).", "Our DFT code, HSE06 single point (64 atoms, 8 k-points): 4.4 min on 32 vCPUs (Intel Xeon).", "Our DFT code, r²SCAN single point with band energies (64 atoms, 45 k-points, bands at 4 k-points): 23 s on 16 vCPUs (AMD EPYC).", "Our DFT code, r²SCAN DFPT Γ-point phonons, permittivity and Born charges with their ground state (64 atoms, 12 k-points, further k-points of its own for the field's response): 13 min on 16 vCPUs (Intel Xeon).", "pydefect, finite-size charge corrections, 26 runs: 2 to 4 s each on 4 vCPUs, summing to 62 s.", "Our DFT code, r²SCAN single point, 7 runs (1 k-point): from 92 s (129 atoms) to 3.8 min (129 atoms, spin-polarised, charged cell) on 4 vCPUs (Intel Xeon), summing to 19 min.", "Its runs, timed or not, include those on the perfect crystal, and any on an element, but not those behind its hull of competing phases."]}}